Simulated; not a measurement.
{"formula": "BP", "space_group": "F-43m", "property": "the gap and the moments in a hybrid functional", "method": {"name": "a hybrid functional, starting from the crystal as relaxed in r²SCAN", "program": "dft", "settings": {"hybrid": "r2SCANh"}, "run_in": "r²SCANh", "as_run": ["The DFT code calculated the crystal as relaxed in r²SCAN, with no atom moved, in r²SCANh, which has 10% exact exchange at every range, with the rest of exchange and correlation from r²SCAN."], "in_general": "Bands and any moments are made self-consistent in the hybrid from the ground state's magnetic order, with atoms held and without spin–orbit coupling. The less a crystal screens, the more exact exchange it needs. In our tests against 125 nonmagnetic solids' measured gaps, HSE06 was mostly nearer where PBE0 gave under 5 eV, which averaged 0.5 too wide. PBE0 was nearer above. Beyond 6.5 eV both fell short. The DFT code gives the levels and the moments, and our own scripts find the band edges among them."}, "notes": ["The DFT code calculated the crystal as relaxed in r²SCAN, with no atom moved, in r²SCANh, which has 10% exact exchange at every range, with the rest of exchange and correlation from r²SCAN."], "values": {"band_gap_by_r²SCANh_in_eV": 1.93}, "structure": {"cell": {"a": 4.537}, "sites": [["B", "4a", 0, 0, 0], ["P", "4c", 0.25, 0.25, 0.25]], "relaxed_in": "r²SCAN", "starting_structure": "a measured one from the Crystallography Open Database"}, "notes_on_the_results": {"notes": ["Band gap (r²SCANh): 1.93 eV, indirect, from Γ to a point near k = (0.83, 0, 0). The least direct gap is 4.18 eV, at Γ. r²SCAN's own gap is 1.41 eV, and its least direct gap is 3.60 eV. Here k is in the reciprocal axes of the conventional cell."]}, "run_times": {"this_calculation": ["r²SCANh single point with band energies (2 atoms, 9×9×9 k-mesh, bands at 3 k-points): 5 s on 16 vCPUs (AMD EPYC)."]}}